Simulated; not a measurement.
{"formula": "Ca3TeO6", "space_group": "P2_1/c", "property": "surface energy and band edges", "of": {"face": "(1 0 -1)", "termination": "O, with O at 0.27 Å, O at 0.59 Å and Ca at 1.13 Å beneath it as cut"}, "method": {"name": "r²SCAN on a slab, with HSE06 for the band edges that are marked so", "program": "dft", "known_error": "In our tests on ten faces, ionisation energies were on average 0.4 eV off in HSE06 and 0.8 in r²SCAN, and up to 1.1 and 1.7 too low (MgO), and seven faces' affinities 0.3 and 0.4 eV off on average, and up to 0.9 and 1.2; the surface energy is untested."}, "notes": ["The band edges are the crystal's own, and leave out the face's states in the gap.", "The cut breaks 17.2 Ca–O (2.32 to 2.70 Å) and 4.3 Te–O (1.92 Å) bonds per nm², for the two new faces together.", "The slab is bare and stoichiometric. A learned potential (PET-OMat) chose its cut and starting positions, from which r²SCAN relaxed it, with its middle held. A reconstruction may have been missed.", "The values leave out spin–orbit coupling.", "The remaining notes are on the crystal's structure and ground state.", "The gap in r²SCAN is typically 20 to 30% too narrow, by our tests."], "caution": "Some of these results are doubtful; see the notes after them.", "values": {"surface_energy_J_per_m2": 1.45, "ionisation_energy_eV": 6.61, "electron_affinity_eV": 2.26, "ionisation_energy_hse06_eV": 7.43, "electron_affinity_hse06_eV": 1.98, "gap_at_face_eV": 2.16, "filled_surface_states_above_valence_top_eV": 1.14, "empty_surface_states_below_conduction_bottom_eV": 1.05, "tensile_surface_stress_averaged_over_directions_N_per_m": 2.1, "outer_atoms_move_out_from_slab_middle_A": {"O": -0.28}}, "structure": {"cell": {"a": 5.566, "b": 5.812, "c": 9.742, "beta": 124.55}, "sites": [["Ca", "2a", 0, 0, 0], ["Ca", "4e", 0.2288, 0.0549, 0.745], ["Te", "2d", 0.5, 0, 0.5], ["O", "4e", 0.1689, 0.1784, 0.4505], ["O", "4e", 0.26, 0.7258, 0.43], ["O", "4e", 0.3885, 0.0542, 0.2752]], "relaxed_in": "r²SCAN", "starting_structure": "a calculated one from the Materials Project", "slab": {"atoms": 60, "thickness_A": 16.7, "surface_cell": {"a": 5.81, "b": 8.02, "gamma": 90.0}}}, "ground_state": {"method": "r²SCAN", "program": "dft", "energy_above_hull_meV_per_atom": 0, "magnetic_order": "none"}, "notes_on_the_results": {"notes": ["The surface stress isn't converged with thickness: a thinner slab gives 2.4 N/m."]}, "run_times": {"this_property": ["The learned potential PET-OMat, first guess at the structure, which DFT may not use (20 atoms): 13 s on 4 vCPUs (AMD EPYC).", "The learned potential PET-OMat, screening and relaxations of candidate slabs, 4 runs (at most 128 atoms): from 1.8 min (1 face) to 13 min (14 faces) on 16 vCPUs, summing to 19 min.", "r²SCAN single point, 10 runs (cell with vacuum): from 17 s (40 atoms, 9 k-points) to 51 s (60 atoms, 16 k-points) on 16 vCPUs (AMD EPYC), summing to 5.7 min.", "r²SCAN single point, 6 runs: from 14 s (20 atoms, 48 k-points) to 44 s (40 atoms, 6 k-points, cell with vacuum) on 4 vCPUs (AMD EPYC), summing to 3.0 min.", "r²SCAN relaxation in a fixed cell, 8 runs (cell with vacuum): from 20 s (40 atoms, 6 k-points, 6 steps) to 40 s (60 atoms, 9 k-points, 6 steps) on 16 vCPUs (AMD EPYC), summing to 3.9 min.", "r²SCAN single point with band energies, 4 runs (60 atoms, cell with vacuum): from 83 s (12 k-points, bands at 22 k-points) to 2.3 min (12 k-points, bands at 29 k-points) on 16 vCPUs (AMD EPYC), summing to 7.4 min.", "r²SCAN single point with band energies, 2 runs (20 atoms, bands at 1 k-point): 11 s (24 k-points) and 15 s (36 k-points) on 4 vCPUs (AMD EPYC).", "HSE06 single point with band energies (20 atoms, 24 k-points, bands at 5 k-points): 32 s on 16 vCPUs (AMD EPYC).", "HSE06 single point, 4 runs (40 atoms, cell with vacuum): from 7.9 min (6 k-points) to 11 min (9 k-points) on 16 vCPUs (AMD EPYC), summing to 35 min.", "Together these used 19 vCPU-hours.", "These runs were for 4 cuts of its faces together."]}}